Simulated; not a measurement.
{"formula": "Li4Mn3Cr(PO4)4", "space_group": "Pm", "property": "Bader charges", "method": {"name": "r²SCAN+U (U = 1.7 eV on Mn and 1 eV on Cr), with Bader's analysis of the density", "program": "our DFT code", "known_error": "In our tests on over 100 crystals, our DFT code's and VASP's mean charges of an element differed by 0.01 e in the median, and by about 0.3 e at most, in perchlorates, where our DFT code's match a calculation with all the electrons."}, "notes": ["A Bader charge is not an oxidation state: in a salt it's usually smaller, and in an alloy it also counts how the atoms share the space.", "Our own script averages the atoms' charges, and gives any maximum of the density on a bond between two like atoms of a non-metal or metalloid to those atoms.", "The remaining notes are on the crystal's structure and ground state.", "In our tests on oxides, the gap in r²SCAN with a U missed measured ones by 0.5 eV on average, and was about as often too wide as too narrow.", "r²SCAN+U can choose the wrong magnetic order, or give one to a crystal that really has none."], "caution": "The crystal's structure or ground state is in some doubt; see the notes after the results.", "structure": {"cell": {"a": 4.724, "b": 6.161, "c": 10.33, "beta": 90.9}, "sites": [["Li", "2c", 0, 0.2471, 0], ["Li", "2c", 0.4851, 0.2469, 0.4949], ["Mn", "1a", 0.0257, 0, 0.7164], ["Mn", "1a", 0.4584, 0, 0.2151], ["Mn", "1b", 0.5226, 0.5, 0.7783], ["Cr", "1b", 0.9358, 0.5, 0.2819], ["P", "1a", 0.5887, 0, 0.9063], ["P", "1a", 0.9013, 0, 0.4066], ["P", "1b", 0.0738, 0.5, 0.5859], ["P", "1b", 0.4009, 0.5, 0.093], ["O", "1a", 0.2242, 0, 0.4056], ["O", "1a", 0.2654, 0, 0.9025], ["O", "1a", 0.7147, 0, 0.0448], ["O", "1a", 0.7769, 0, 0.5439], ["O", "1b", 0.1842, 0.5, 0.4454], ["O", "1b", 0.2866, 0.5, 0.9521], ["O", "1b", 0.7259, 0.5, 0.1023], ["O", "1b", 0.7514, 0.5, 0.591], ["O", "2c", 0.2116, 0.301, 0.6546], ["O", "2c", 0.2703, 0.2981, 0.1586], ["O", "2c", 0.7179, 0.1999, 0.8365], ["O", "2c", 0.7684, 0.198, 0.3354]], "relaxed_in": "r²SCAN+U (U = 1.7 eV on Mn and 1 eV on Cr)", "starting_structure": "a calculated one from the Materials Project"}, "values": {"mean_charges_e": {"Li": 0.91, "Mn": 1.6, "Cr": 1.55, "P": 3.86, "O": -1.59}, "mean_basin_volumes_Å3": {"Li": 3.2, "Mn": 10.4, "Cr": 10.8, "P": 2.8, "O": 14.7}}, "ground_state": {"method": "r²SCAN+U", "program": "our DFT code", "energy_above_hull_meV_per_atom": 12, "magnetic_order": "ferrimagnetic", "kind_of_order_is_decided_in_this_method": false}, "notes_on_the_results": {"notes": ["The remaining notes are on the crystal's structure and ground state.", "The magnetic order is undecided, since the lowest states are too close to rank with confidence."]}, "run_times": {"this_property": ["Our DFT code, r²SCAN+U single point with Bader charges (28 atoms, 120 k-points, spin-polarised): 47 s on 16 vCPUs (AMD EPYC)."]}}